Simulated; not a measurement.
{"formula": "BaIrIn4", "space_group": "Pmma", "property": "relaxed structure and formation energy", "method": {"name": "r²SCAN", "program": "dft", "known_error": "On alloys and other crystals with few anions or none in our tests, it missed measured formation enthalpies by 0.05 eV per atom and volumes by 1.5% on average."}, "notes": ["A learned potential took the relaxation's first steps, and DFT finished it. No distortion of lower symmetry was looked for, except any that an order of spins or orbitals brings, so the crystal may be unstable against one.", "The values with spin–orbit coupling rest on a further run, with no atom moved. All the others leave it out.", "The hull is built from a list of measured and predicted phases of these elements, in the same method. Most of those were relaxed by a learned potential and then loosely by DFT, which in a few left the potential's cell as it was.", "In our tests the cohesive energies of 22 transition metals missed by 0.4 eV per atom on average, and a compound carries its elements' errors in proportion.", "The states at the Fermi level are averaged over about 0.1 eV.", "A label such as In1 counts that element's sites, in the structure's order.", "The formation energy is relative to bcc Ba, fcc Ir and tetragonal In.", "Our list of phases has no other structure of this formula, so none was compared."], "values": {"formation_energy_eV_per_atom": -0.483, "energy_above_hull_meV_per_atom": 2, "cohesive_energy_eV_per_atom": 3.61, "band_gap_eV": 0.0, "states_at_fermi_level_per_eV_per_atom": 0.29, "unenhanced_sommerfeld_coefficient_mJ_per_K2_per_mol_of_atoms": 0.69, "density_g_per_cm3": 8.52, "volume_Å3_per_atom": 25.63, "magnetic_order": "none", "formation_energy_with_spin_orbit_eV_per_atom": -0.481, "band_gap_with_spin_orbit_eV": 0.0, "states_at_fermi_level_with_spin_orbit_per_eV_per_atom": 0.3, "dimensions_of_bonding": 3, "is_polar": false, "nearest_neighbours_Å": {"Ir–In": 2.61, "Ba–Ir": 3.4}, "neighbours": {"Ba": "1 Ir at 3.40 Å and 12 In at 3.50 to 3.84 Å", "Ir": "8 In (2 at 2.61, 4 at 2.86 and 2 at 2.91 Å) and 1 Ba at 3.40 Å", "In1": "2 Ir at 2.61 Å (180° apart), 8 In (4 at 3.13 and 4 at 3.29 Å) and 2 Ba at 3.84 Å", "In2": "2 Ir at 2.91 Å, 8 In (4 at 3.13, 2 at 3.23 and 2 at 3.38 Å) and 2 Ba at 3.50 Å [distorted cuboctahedron]", "In3": "2 Ir at 2.86 Å, 6 In at 3.14 to 3.50 Å and 4 Ba (2 at 3.64 and 2 at 3.67 Å)"}, "lowest_mixture_of_other_formulas": [{"formula": "Ba2Ir4In13", "space_group": "Cmc2_1", "share_of_atoms": 0.528, "formation_energy_eV_per_atom": -0.427, "structure_is_from": "the Materials Project"}, {"formula": "BaIn2", "space_group": "Imma", "share_of_atoms": 0.25, "formation_energy_eV_per_atom": -0.655, "structure_is_from": "the Materials Project"}, {"formula": "BaIr2In5", "space_group": "Immm", "share_of_atoms": 0.222, "formation_energy_eV_per_atom": -0.428, "structure_is_from": "Alexandria"}], "energy_above_that_mixture_meV_per_atom": 2}, "measured": ["Measured at an unlisted temperature: a = 8.642 Å, b = 4.396 Å and c = 7.906 Å (Palasyuk and Corbett, Inorganic Chemistry, 2008; COD 4305632). The relaxed volume is 2.4% larger. In the measured cell, the relaxed fractional coordinates put every atom within 0.03 Å of its measured place.", "Measured: volume 25.03 Å³/atom (273 K, diffraction)."], "structure": {"cell": {"a": 8.701, "b": 4.41, "c": 8.017}, "sites": [["Ba", "2e", 0.25, 0, 0.3947], ["Ir", "2e", 0.25, 0, 0.819], ["In", "2a", 0, 0, 0], ["In", "2f", 0.25, 0.5, 0.056], ["In", "4j", 0.0696, 0.5, 0.7045]], "relaxed_in": "r²SCAN", "before_relaxation": {"source": "a measured one from the Crystallography Open Database", "space_group": "Pmma", "cell": {"a": 8.642, "b": 4.396, "c": 7.906}, "sites": [["Ba", "2e", 0.25, 0, 0.392], ["Ir", "2e", 0.25, 0, 0.8163], ["In", "2a", 0, 0, 0], ["In", "2f", 0.25, 0.5, 0.0547], ["In", "4j", 0.0685, 0.5, 0.7009]]}}, "notes_on_the_results": {"notes": ["The relaxed crystal is itself among the listed phases, one from the Materials Project, and the Materials Project or the COD lists a sample in its space group.", "No lower state came from starting with parallel or opposed spins."]}, "run_times": {"relaxation_and_ground_state": ["r²SCAN single point, 6 runs (12 atoms): from 11 s (108 k-points, light settings) to 1.9 min (108 k-points, spin-polarised, light settings) on 4 vCPUs (AMD EPYC), summing to 4.0 min.", "r²SCAN single point, 5 runs: from 14 s (12 atoms, 300 k-points) to 38 s (24 atoms, 60 k-points, spin-polarised, light settings) on 16 vCPUs (AMD EPYC), summing to 2.5 min.", "r²SCAN relaxation (12 atoms, 144 k-points, 5 steps): 32 s on 16 vCPUs (AMD EPYC).", "r²SCAN single point with band energies (12 atoms, 160 k-points, bands at 156 k-points): 23 s on 16 vCPUs (AMD EPYC).", "r²SCAN single point with density of states (12 atoms, 72 k-points, 576-point k-mesh for the density of states): 13 s on 16 vCPUs (AMD EPYC).", "r²SCAN+SOC single point with density of states (12 atoms, 72 k-points, 576-point k-mesh for the density of states): 2.4 min on 16 vCPUs (AMD EPYC).", "Together these used 1.9 vCPU-hours."]}}